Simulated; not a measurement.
{"formula": "Y2PbAt2", "space_group": "R-3m", "property": "effective masses", "method": {"name": "r²SCAN+rVV10 without spin–orbit coupling or phonons, as the bare bands' conductivity masses, averaged over each edge's carriers at 300 K", "program": "The DFT code and BoltzTraP2 26.3.1", "known_error": "In our tests on two lead chalcogenides, of whose gaps spin–orbit coupling takes much, masses without it were about four times the measured ones or more."}, "notes": ["A carrier's mass is the harmonic mean over directions.", "The distance to the next band is the least at one k-point, among the states within 0.1 eV of the edge.", "Spin–orbit coupling splits a degenerate valence top, and can make the holes' density-of-states mass lighter.", "Values are capped at 50 mₑ. A heavier mass is only rough, and the interpolation's noise can make it far too light.", "Coordinates of k are in the reciprocal axes of the conventional cell.", "The remaining notes are on the crystal's structure and ground state.", "Nearly all the compounds of At from which the hull is built are copies of like elements' compounds, so a missing competing phase is likelier than usual.", "Spin–orbit coupling, left out unless a result names it, is strong in At. In our r²SCAN tests it raised four astatides' formation energies by 0.2 eV per At atom, lowered KAtF₄'s by as much, and narrowed the astatides' gaps by up to 0.9 eV.", "Without spin–orbit coupling, the gap in r²SCAN+rVV10 of a compound of Pb, Bi or Po can be far wider than the real one, as it is in PbTe and Bi₂Te₃.", "With spin–orbit coupling a gap in r²SCAN+rVV10 is usually too narrow, so it needn't be nearer the real one than the gap without."], "caution": "Some of these results are doubtful; see the notes after them.", "values": {"electron_mass_mₑ": 0.41, "electron_masses_by_direction_mₑ": {"in the ab plane": 0.27, "along c": "over 50"}, "electron_density_of_states_mass_mₑ": 2.7, "effective_density_of_conduction_states_at_300_K_per_cm3": 1.1e+20, "conduction_bottom_at": "zone-boundary point k = (0.5, 0, 0.5)", "distance_to_the_next_conduction_band_eV": 1.66, "hole_mass_mₑ": 0.69, "hole_masses_by_direction_mₑ": {"in the ab plane": 0.48, "along c": 5.7}, "hole_density_of_states_mass_mₑ": 1.5, "effective_density_of_valence_states_at_300_K_per_cm3": 4.5e+19, "valence_top_at": "Γ", "distance_to_the_next_valence_band_eV": 0.0}, "structure": {"cell": {"a": 4.43, "c": 32.565}, "sites": [["Y", "6c", 0, 0, 0.3847], ["Pb", "3a", 0, 0, 0], ["At", "6c", 0, 0, 0.2195]], "relaxed_in": "r²SCAN+rVV10", "starting_structure": "a guess, made by putting other elements into another crystal's structure, with its cell estimated from like compounds, by learned potentials and a fit to DFT's volumes"}, "ground_state": {"method": "r²SCAN+rVV10", "program": "dft", "energy_above_hull_meV_per_atom": 0, "magnetic_order": "none"}, "notes_on_the_results": {"notes": ["Spin–orbit coupling, which is left out, takes much of HSE06's gap, so the real masses may be far from these, and even several times lighter.", "Electrons, whose edge lies at the zone-boundary point k = (0.5, 0, 0.5): 0.27 mₑ in the ab plane and 140 along c, with a harmonic mean of 0.41. Their density-of-states mass, with all bands and valleys, is 2.65 mₑ. At the edge's own wavevector, the next band lies 1.76 eV higher. Among the states within 0.1 eV of the edge, that vertical distance falls to about 1.66 eV.", "Two bands meet at the valence top, to within 5 meV.", "With spin–orbit coupling HSE06 leaves little or no gap, so the real crystal may be a semimetal without these band edges.", "The remaining notes are on the crystal's structure and ground state.", "Spin–orbit coupling takes the ground state's density of states at the Fermi level from 0.00 to 0.13 per eV per atom."]}, "run_times": {"this_property": ["r²SCAN+rVV10 single point with band energies (5 atoms, 121 k-points, bands at 48 k-points): 21 s on 4 vCPUs (Intel Xeon).", "r²SCAN+rVV10 single point with band energies, 5 runs (5 atoms, 121 k-points): from 13 s (bands at 200 k-points) to 14 s (bands at 320 k-points) on 16 vCPUs (Intel Xeon), summing to 67 s.", "BoltzTraP2, band interpolation and Boltzmann transport (5 atoms, 3 bands, 723 irreducible k-points): 27 s on 4 vCPUs (Intel Xeon).", "Together these used 21 vCPU-minutes."]}}